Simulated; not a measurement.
{"formula": "Cs3Nb2AsSe11", "space_group": "Cc", "property": "the gap and the moments in a hybrid functional", "method": {"name": "a hybrid functional, starting from the crystal as relaxed in r²SCAN+rVV10", "program": "dft", "settings": {"hybrid": "PBE0"}, "run_in": "PBE0", "as_run": ["The DFT code calculated the crystal as relaxed in r²SCAN+rVV10, with no atom moved, in PBE0, which has 25% exact exchange at every range, with the rest of exchange and correlation from PBE."], "in_general": "Bands and any moments are made self-consistent in the hybrid from the ground state's magnetic order, with atoms held and without spin–orbit coupling. The less a crystal screens, the more exact exchange it needs. In our tests against 125 nonmagnetic solids' measured gaps, HSE06 was mostly nearer where PBE0 gave under 5 eV, which averaged 0.5 too wide. PBE0 was nearer above. Beyond 6.5 eV both fell short. The DFT code gives the levels and the moments, and our own scripts find the band edges among them."}, "notes": ["The DFT code calculated the crystal as relaxed in r²SCAN+rVV10, with no atom moved, in PBE0, which has 25% exact exchange at every range, with the rest of exchange and correlation from PBE."], "structure": {"cell": {"a": 15.275, "b": 13.748, "c": 10.223, "beta": 98.51}, "sites": [["Cs", "4a", 0, 0.0682, 0], ["Cs", "4a", 0.1064, 0.4217, 0.7595], ["Cs", "4a", 0.2501, 0.0761, 0.6695], ["Nb", "4a", 0.1967, 0.2325, 0.2742], ["Nb", "4a", 0.3784, 0.2998, 0.0877], ["As", "4a", 0.4628, 0.1658, 0.8279], ["Se", "4a", 0.0268, 0.1659, 0.6712], ["Se", "4a", 0.0874, 0.31, 0.0856], ["Se", "4a", 0.1132, 0.3379, 0.4324], ["Se", "4a", 0.1305, 0.0868, 0.3299], ["Se", "4a", 0.2024, 0.2122, 0.0195], ["Se", "4a", 0.2929, 0.4608, 0.029], ["Se", "4a", 0.3005, 0.4055, 0.2478], ["Se", "4a", 0.3229, 0.2586, 0.4736], ["Se", "4a", 0.3638, 0.1716, 0.2918], ["Se", "4a", 0.3907, 0.1115, 0.013], ["Se", "4a", 0.3954, 0.3221, 0.8352]], "relaxed_in": "r²SCAN+rVV10", "starting_structure": "a measured one from the Crystallography Open Database"}, "values": {"band_gap_by_PBE0_in_eV": 2.6}, "notes_on_the_results": {"notes": ["Band gap (PBE0): 2.60 eV, indirect, from Γ to a point near k = (0.89, 0, −0.56). The least direct gap is 2.72 eV, at a point near k = (0.89, 0, −0.56). r²SCAN+rVV10's own gap is 1.41 eV, and its least direct gap is 1.52 eV. Here k is in the reciprocal axes of the conventional cell."]}, "run_times": {"this_calculation": ["PBE0 single point with band energies (34 atoms, 9 k-points, bands at 7 k-points): 2.6 min on 32 vCPUs (AMD EPYC)."]}}